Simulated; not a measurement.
{"formula": "Mg2Ga2Te2S3", "space_group": "P-3m1", "property": "electric field gradients and quadrupole couplings", "method": {"name": "r²SCAN+rVV10", "program": "dft", "known_error": "In our tests on 74 crystals, 83 quadrupole couplings of various elements lay typically 10% from the measured ones, and within 25% four times in five, though small ones can be far off."}, "notes": ["The gradients are for atoms at rest. Vzz is the tensor's principal value of largest size. A coupling is the size of eQVzz/h, for the isotope's tabulated quadrupole moment Q (Stone, IAEA, INDC(NDS)-0833, 2021). A site's number counts its element's sites in the structure's order.", "Spin–orbit coupling is left out, which can move the gradients at and beside Te. In our tests it moved some heavy elements' by next to nothing, and Bi's in Bi₂Se₃ by over half.", "The remaining notes are on the crystal's structure and ground state.", "The gap in r²SCAN+rVV10 is typically 20 to 30% too narrow, by our tests.", "With spin–orbit coupling a gap in r²SCAN+rVV10 is usually too narrow, so it needn't be nearer the real one than the gap without."], "structure": {"cell": {"a": 3.939, "c": 16.008}, "sites": [["Mg", "2d", "1/3", "2/3", 0.0922], ["Ga", "2d", "1/3", "2/3", 0.6932], ["Te", "2d", "1/3", "2/3", 0.3878], ["S", "1a", 0, 0, 0], ["S", "2d", "1/3", "2/3", 0.83]], "relaxed_in": "r²SCAN+rVV10", "starting_structure": "a calculated one, made by putting other elements into a structure from the Materials Project or the Crystallography Open Database and relaxing it with the learned potential PET-OMat"}, "values": {"sites": {"Mg": {"Vzz_1e21_V_per_m2": 0.39, "asymmetry": 0.0, "isotope": "25Mg", "quadrupole_coupling_size_MHz": 1.87, "highest_NQR_line_MHz": 0.562}, "Ga": {"Vzz_1e21_V_per_m2": -7.21, "asymmetry": 0.0, "Vzz_axis": "along c (towards a neighbouring S)", "isotope": "69Ga", "quadrupole_coupling_size_MHz": 29.8, "highest_NQR_line_MHz": 14.9}, "Te": {"Vzz_1e21_V_per_m2": -12.6, "asymmetry": 0.0}, "S1": {"Vzz_1e21_V_per_m2": -3.57, "asymmetry": 0.0, "isotope": "33S", "quadrupole_coupling_size_MHz": 5.99, "highest_NQR_line_MHz": 3.0}, "S2": {"Vzz_1e21_V_per_m2": 11.7, "asymmetry": 0.0, "isotope": "33S", "quadrupole_coupling_size_MHz": 19.7, "highest_NQR_line_MHz": 9.84}}}, "ground_state": {"method": "r²SCAN+rVV10", "program": "dft", "energy_above_hull_meV_per_atom": 22, "magnetic_order": "none"}, "notes_on_the_results": {"notes": ["By Löwdin's projections, Ga's p orbital along the axis of Vzz holds 0.64 electrons, and the two across it 0.61 each on average. These counts move charge from anions to cations, so they compare only between sites with like neighbours, and to about 0.03 electron. In our tests an imbalance of under 0.2 electron followed the gradient poorly."]}, "run_times": {"this_property": ["r²SCAN+rVV10 single point with electric field gradients (9 atoms, 225 k-points): 16 s on 4 vCPUs (AMD EPYC).", "r²SCAN+rVV10 single point (9 atoms, 225 k-points): 15 s on 4 vCPUs (AMD EPYC).", "Together these used 2.1 vCPU-minutes."]}}